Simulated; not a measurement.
{"material": "Ge/Si₀.₀₃₁₂₅Ge₀.₈₇₅Sn₀.₀₉₃₇₅ on Si₀.₅Ge₀.₅(001)", "family": "junctions of silicon, germanium and tin", "design": {"substrate": "Si0.5Ge0.5", "face": "001", "first": "Ge", "second": "Si0.03125Ge0.875Sn0.09375"}, "junction": "Ge/Si₀.₀₃₁₂₅Ge₀.₈₇₅Sn₀.₀₉₃₇₅ on Si₀.₅Ge₀.₅(001)", "substrate": "Si0.5Ge0.5", "face": "001", "method": "VASP. Each layer is strained to the substrate's lattice and relaxed in r²SCAN+rVV10. Its band edges are HSE06's, plus the shift that spin–orbit coupling gives the valence edge in r²SCAN. A superlattice of the two, relaxed in r²SCAN, lines them up. An alloy's conduction edge is the centre of its lowest unfolded valley. Its valence edge comes from the centre of its cell's three top levels, split again by the standard three-band formula, with its parents' calculated splitting under this strain and the cell's own strength of spin–orbit coupling.", "check_against_measurements": {"summary": "Against 19 measured junctions on (001), the barrier for holes missed by 0.10 eV on average, which passed narrowly. Most were measured by only one laboratory each, 17 have pure silicon as one side, and only three differ in tin, by up to 10%. The four barriers for electrons all join silicon to alloys with at most 35% germanium, so those in germanium-rich or tin alloys are unchecked, as are junctions of germanium with its tin alloys, the (110) face and the gaps.", "properties": {"barrier for holes": {"bar": "met", "least_change_taken_as_resolved": "0.2 eV"}, "barrier for electrons": {"bar": "missed, with only four measured junctions against the six needed, though those were 0.05 eV off on average", "least_change_taken_as_resolved": "0.2 eV"}}}, "limits": "The atoms are at rest and the interfaces abrupt. Each layer is taken as coherent and uniform, whether or not it could be grown so. This method's gaps are mostly too small, by up to about 0.3 eV in cubic III–V compounds, 0.5 in cubic II–VI ones and 0.9 in ZnO, so it can close a narrow gap that is really open. Against the centre of the top levels in cells of 256 atoms, in r²SCAN without spin–orbit coupling, an alloy's valence edge was mostly within 0.04 eV, but up to 0.12 too low in alloys of very unlike anions, whose highest, partly localised level lay up to 0.18 above it. The small cell also mixes the valleys, so the conduction edge can lie 0.3 eV above the cell's lowest level, and is then uncertain by about 0.1.", "definition": "A barrier is the step in energy that a carrier meets in passing from the first layer into the second, as the mean of the superlattice's two interfaces. For electrons it is the second layer's conduction edge less the first's, and for holes the first layer's valence edge less the second's.", "barriers_eV": {"HSE06": {"electrons": -0.08, "holes": -0.156}, "HSE06 with spin–orbit coupling": {"electrons": -0.08, "holes": -0.211}}, "alignment_as_calculated": "of type I, with both carriers in the second layer, though its smaller barrier is near enough to zero for the method's error to change the type", "first_layer": {"material": "Ge", "cell": "four atoms", "unstrained_a_by_Vegards_law_A": 5.65, "mean_strain_in_plane_percent": -1.93, "strain_along_growth_axis_percent": 1.45, "mean_tensile_stress_in_plane_GPa": -3.0, "mean_bond_lengths_A": {"Ge–Ge": 2.427}, "band_gap_eV": {"HSE06": 0.778, "HSE06 with spin–orbit coupling": 0.681}, "HSE06_valleys_above_conduction_edge_eV": {"L": [0.0, 0.0, 0.0, 0.0], "Δ": [0.03, 0.03, 0.36], "X": [0.25, 0.25, 0.54], "Γ": [0.27]}, "r2SCAN_splitting_of_top_two_valence_bands_eV": 0.123, "structure_before_relaxing": {"cell_A": [[3.918, 0.0, 0.0], [0.0, 3.918, 0.0], [0.0, 0.0, 5.754]], "symbols": ["Ge", "Ge", "Ge", "Ge"], "positions_A": [[0.0, 0.0, 0.719], [1.959, 0.0, 2.158], [1.959, 1.959, 3.597], [0.0, 1.959, 5.035]]}, "structure_after_relaxing": {"cell_A": [[3.918, 0.0, 0.0], [0.0, 3.918, 0.0], [0.0, 0.0, 5.732]], "symbols": ["Ge", "Ge", "Ge", "Ge"], "positions_A": [[0.0, -0.0, 0.716], [1.959, 0.0, 2.149], [1.959, 1.959, 3.582], [-0.0, 1.959, 5.015]]}}, "second_layer": {"material": "Si0.03125Ge0.875Sn0.09375", "cell": "one special quasirandom structure of 32 atoms", "unstrained_a_by_Vegards_law_A": 5.726, "mean_strain_in_plane_percent": -3.23, "strain_along_growth_axis_percent": 2.55, "mean_tensile_stress_in_plane_GPa": -5.0, "mean_bond_lengths_A": {"Ge–Ge": 2.429, "Ge–Sn": 2.55, "Si–Ge": 2.391, "Sn–Sn": 2.684}, "band_gap_eV": {"HSE06": 0.542, "HSE06 with spin–orbit coupling": 0.39}, "HSE06_valleys_above_conduction_edge_eV": {"L": [0.0, 0.0, 0.02, 0.01], "Δ": [0.02, 0.02, 0.52], "X": [0.14, 0.19, 0.61], "Γ": [0.24]}, "splitting_of_top_two_valence_bands_from_its_parents_under_this_strain_eV": 0.201, "small_cells_own_highest_level_above_the_valence_edge_eV": 0.029, "structure_before_relaxing": {"cell_A": [[7.836, 0.0, 0.0], [0.0, 7.836, 0.0], [0.0, 0.0, 11.811]], "symbols": ["Si", "Ge", "Ge", "Ge", "Sn", "Ge", "Ge", "Ge", "Ge", "Ge", "Ge", "Ge", "Ge", "Ge", "Ge", "Ge", "Ge", "Ge", "Ge", "Ge", "Ge", "Ge", "Ge", "Ge", "Ge", "Ge", "Ge", "Ge", "Ge", "Sn", "Sn", "Ge"], "positions_A": [[0.0, 0.0, 0.738], [1.959, 0.0, 2.215], [1.959, 1.959, 3.691], [0.0, 1.959, 5.167], [0.0, 0.0, 6.644], [1.959, 0.0, 8.12], [1.959, 1.959, 9.596], [0.0, 1.959, 11.073], [0.0, 3.918, 0.738], [1.959, 3.918, 2.215], [1.959, 5.877, 3.691], [0.0, 5.877, 5.167], [0.0, 3.918, 6.644], [1.959, 3.918, 8.12], [1.959, 5.877, 9.596], [0.0, 5.877, 11.073], [3.918, 0.0, 0.738], [5.877, 0.0, 2.215], [5.877, 1.959, 3.691], [3.918, 1.959, 5.167], [3.918, 0.0, 6.644], [5.877, 0.0, 8.12], [5.877, 1.959, 9.596], [3.918, 1.959, 11.073], [3.918, 3.918, 0.738], [5.877, 3.918, 2.215], [5.877, 5.877, 3.691], [3.918, 5.877, 5.167], [3.918, 3.918, 6.644], [5.877, 3.918, 8.12], [5.877, 5.877, 9.596], [3.918, 5.877, 11.073]]}, "structure_after_relaxing": {"cell_A": [[7.836, 0.0, 0.0], [0.0, 7.836, 0.0], [0.0, 0.0, 11.744]], "symbols": ["Si", "Ge", "Ge", "Ge", "Sn", "Ge", "Ge", "Ge", "Ge", "Ge", "Ge", "Ge", "Ge", "Ge", "Ge", "Ge", "Ge", "Ge", "Ge", "Ge", "Ge", "Ge", "Ge", "Ge", "Ge", "Ge", "Ge", "Ge", "Ge", "Sn", "Sn", "Ge"], "positions_A": [[0.032, 0.014, 0.776], [1.934, 0.018, 2.193], [1.974, 1.949, 3.618], [0.029, 2.014, 5.009], [0.008, 0.012, 6.598], [2.034, -0.006, 8.169], [1.968, 1.974, 9.567], [0.019, 1.917, 11.057], [0.017, 3.898, 0.767], [1.975, 3.901, 2.21], [1.974, 5.889, 3.613], [0.016, 5.82, 5.026], [0.113, 3.906, 6.478], [1.957, 3.918, 8.064], [1.973, 5.856, 9.582], [0.109, 5.912, 11.144], [3.888, 0.014, 0.772], [5.903, 0.0, 2.174], [5.861, 1.966, 3.639], [3.884, 1.937, 5.094], [3.889, 0.018, 6.603], [5.78, 0.091, 8.092], [5.867, 1.91, 9.649], [3.899, 1.961, 11.051], [3.9, 3.895, 0.764], [5.86, 3.916, 2.184], [5.862, 5.869, 3.636], [3.901, 5.906, 5.109], [3.819, 3.911, 6.498], [5.894, 3.842, 7.98], [5.875, 5.938, 9.656], [3.819, 5.866, 11.137]]}}, "superlattice_before_relaxing": {"cell_A": [[7.836, 0.0, 0.0], [0.0, 7.836, 0.0], [0.0, 0.0, 34.812]], "symbols": ["Ge", "Ge", "Ge", "Ge", "Ge", "Ge", "Ge", "Ge", "Ge", "Ge", "Ge", "Ge", "Ge", "Ge", "Ge", "Ge", "Ge", "Ge", "Ge", "Ge", "Ge", "Ge", "Ge", "Ge", "Ge", "Ge", "Ge", "Ge", "Ge", "Ge", "Ge", "Ge", "Ge", "Ge", "Ge", "Ge", "Ge", "Ge", "Ge", "Ge", "Ge", "Ge", "Ge", "Ge", "Ge", "Ge", "Ge", "Ge", "Si", "Ge", "Ge", "Ge", "Sn", "Ge", "Ge", "Ge", "Ge", "Ge", "Ge", "Ge", "Ge", "Ge", "Ge", "Ge", "Ge", "Ge", "Ge", "Ge", "Ge", "Ge", "Ge", "Ge", "Ge", "Ge", "Ge", "Ge", "Ge", "Sn", "Sn", "Ge", "Si", "Ge", "Ge", "Ge", "Ge", "Ge", "Ge", "Ge", "Ge", "Ge", "Ge", "Ge", "Ge", "Ge", "Ge", "Ge"], "positions_A": [[0.0, 0.0, 0.716], [1.959, 0.0, 2.149], [1.959, 1.959, 3.582], [0.0, 1.959, 5.015], [0.0, 0.0, 6.448], [1.959, 0.0, 7.881], [1.959, 1.959, 9.314], [0.0, 1.959, 10.747], [0.0, 0.0, 12.18], [1.959, 0.0, 13.613], [1.959, 1.959, 15.046], [0.0, 1.959, 16.479], [0.0, 3.918, 0.716], [1.959, 3.918, 2.149], [1.959, 5.877, 3.582], [0.0, 5.877, 5.015], [0.0, 3.918, 6.448], [1.959, 3.918, 7.881], [1.959, 5.877, 9.314], [0.0, 5.877, 10.747], [0.0, 3.918, 12.18], [1.959, 3.918, 13.613], [1.959, 5.877, 15.046], [0.0, 5.877, 16.479], [3.918, 0.0, 0.716], [5.877, 0.0, 2.149], [5.877, 1.959, 3.582], [3.918, 1.959, 5.015], [3.918, 0.0, 6.448], [5.877, 0.0, 7.881], [5.877, 1.959, 9.314], [3.918, 1.959, 10.747], [3.918, 0.0, 12.18], [5.877, 0.0, 13.613], [5.877, 1.959, 15.046], [3.918, 1.959, 16.479], [3.918, 3.918, 0.716], [5.877, 3.918, 2.149], [5.877, 5.877, 3.582], [3.918, 5.877, 5.015], [3.918, 3.918, 6.448], [5.877, 3.918, 7.881], [5.877, 5.877, 9.314], [3.918, 5.877, 10.747], [3.918, 3.918, 12.18], [5.877, 3.918, 13.613], [5.877, 5.877, 15.046], [3.918, 5.877, 16.479], [0.032, 0.014, 17.972], [1.934, 0.018, 19.389], [1.974, 1.949, 20.814], [0.029, 2.014, 22.205], [0.008, 0.012, 23.794], [2.034, 7.83, 25.364], [1.968, 1.974, 26.763], [0.019, 1.917, 28.253], [0.017, 3.898, 17.963], [1.975, 3.901, 19.406], [1.974, 5.889, 20.809], [0.016, 5.82, 22.222], [0.113, 3.906, 23.674], [1.957, 3.918, 25.26], [1.973, 5.856, 26.778], [0.109, 5.912, 28.34], [3.888, 0.014, 17.968], [5.903, 0.0, 19.37], [5.861, 1.966, 20.835], [3.884, 1.937, 22.29], [3.889, 0.018, 23.799], [5.78, 0.091, 25.288], [5.867, 1.91, 26.844], [3.899, 1.961, 28.247], [3.9, 3.895, 17.96], [5.86, 3.916, 19.38], [5.862, 5.869, 20.832], [3.901, 5.906, 22.305], [3.819, 3.911, 23.694], [5.894, 3.842, 25.176], [5.875, 5.938, 26.852], [3.819, 5.866, 28.333], [0.032, 0.014, 29.717], [1.934, 0.018, 31.134], [1.974, 1.949, 32.559], [0.029, 2.014, 33.95], [0.017, 3.898, 29.707], [1.975, 3.901, 31.15], [1.974, 5.889, 32.554], [0.016, 5.82, 33.966], [3.888, 0.014, 29.713], [5.903, 0.0, 31.114], [5.861, 1.966, 32.58], [3.884, 1.937, 34.034], [3.9, 3.895, 29.705], [5.86, 3.916, 31.125], [5.862, 5.869, 32.576], [3.901, 5.906, 34.049]]}, "superlattice_after_relaxing": {"cell_A": [[7.836, 0.0, 0.0], [0.0, 7.836, 0.0], [0.0, 0.0, 34.812]], "symbols": ["Ge", "Ge", "Ge", "Ge", "Ge", "Ge", "Ge", "Ge", "Ge", "Ge", "Ge", "Ge", "Ge", "Ge", "Ge", "Ge", "Ge", "Ge", "Ge", "Ge", "Ge", "Ge", "Ge", "Ge", "Ge", "Ge", "Ge", "Ge", "Ge", "Ge", "Ge", "Ge", "Ge", "Ge", "Ge", "Ge", "Ge", "Ge", "Ge", "Ge", "Ge", "Ge", "Ge", "Ge", "Ge", "Ge", "Ge", "Ge", "Si", "Ge", "Ge", "Ge", "Sn", "Ge", "Ge", "Ge", "Ge", "Ge", "Ge", "Ge", "Ge", "Ge", "Ge", "Ge", "Ge", "Ge", "Ge", "Ge", "Ge", "Ge", "Ge", "Ge", "Ge", "Ge", "Ge", "Ge", "Ge", "Sn", "Sn", "Ge", "Si", "Ge", "Ge", "Ge", "Ge", "Ge", "Ge", "Ge", "Ge", "Ge", "Ge", "Ge", "Ge", "Ge", "Ge", "Ge"], "positions_A": [[-0.007, -0.007, 0.674], [1.96, -0.002, 2.103], [1.96, 1.96, 3.54], [0.001, 1.96, 4.984], [0.001, 0.001, 6.429], [1.961, 0.001, 7.872], [1.962, 1.961, 9.311], [0.002, 1.961, 10.747], [0.002, 0.001, 12.183], [1.952, 0.001, 13.632], [1.948, 1.951, 15.084], [-0.006, 1.935, 16.546], [-0.011, 3.922, 0.671], [1.963, 3.919, 2.096], [1.96, 5.875, 3.543], [0.003, 5.876, 4.989], [0.001, 3.917, 6.429], [1.96, 3.918, 7.87], [1.962, 5.876, 9.311], [0.002, 5.876, 10.748], [0.004, 3.918, 12.189], [1.949, 3.918, 13.649], [1.947, 5.886, 15.082], [-0.01, 5.903, 16.537], [3.924, -0.006, 0.666], [5.875, -0.006, 2.116], [5.875, 1.959, 3.547], [3.916, 1.959, 4.986], [3.917, 0.001, 6.428], [5.876, 0.001, 7.871], [5.875, 1.961, 9.313], [3.917, 1.963, 10.759], [3.917, 0.001, 12.197], [5.885, 0.003, 13.624], [5.89, 1.955, 15.072], [3.925, 1.951, 16.496], [3.928, 3.923, 0.654], [5.872, 3.923, 2.114], [5.875, 5.876, 3.557], [3.915, 5.877, 4.99], [3.917, 3.917, 6.427], [5.876, 3.918, 7.868], [5.875, 5.876, 9.312], [3.917, 5.875, 10.76], [3.916, 3.918, 12.209], [5.888, 3.917, 13.636], [5.891, 5.883, 15.062], [3.93, 5.886, 16.486], [-0.016, -0.003, 17.95], [1.937, -0.011, 19.321], [1.98, 1.944, 20.747], [0.049, 2.011, 22.182], [0.009, 0.016, 23.795], [2.035, 7.83, 25.374], [1.972, 1.976, 26.77], [0.023, 1.914, 28.256], [-0.007, 3.924, 17.966], [1.988, 3.932, 19.362], [1.979, 5.896, 20.799], [0.021, 5.82, 22.22], [0.122, 3.899, 23.666], [1.958, 3.917, 25.264], [1.976, 5.852, 26.786], [0.115, 5.915, 28.349], [3.938, -0.004, 17.94], [5.903, 0.0, 19.396], [5.858, 1.971, 20.843], [3.868, 1.935, 22.274], [3.883, 0.022, 23.8], [5.774, 0.094, 25.294], [5.862, 1.913, 26.856], [3.894, 1.968, 28.271], [3.924, 3.924, 17.909], [5.847, 3.919, 19.387], [5.858, 5.866, 20.844], [3.896, 5.908, 22.31], [3.813, 3.906, 23.691], [5.896, 3.84, 25.172], [5.87, 5.936, 26.865], [3.812, 5.856, 28.362], [0.046, 0.018, 29.73], [1.928, 0.029, 31.19], [1.949, 1.957, 32.652], [-0.019, 1.956, 34.06], [0.021, 3.894, 29.706], [1.943, 3.888, 31.196], [1.949, 5.878, 32.596], [-0.006, 5.878, 34.039], [3.871, 0.016, 29.734], [5.906, -0.001, 31.099], [5.887, 1.945, 32.577], [3.936, 1.952, 34.04], [3.894, 3.89, 29.759], [5.889, 3.915, 31.148], [5.886, 5.887, 32.573], [3.923, 5.882, 34.019]]}, "run_times": ["r²SCAN+rVV10 relaxation of a strained layer in VASP, 2 runs (4 to 32 atoms): 169 to 2,720 s each on 16 vCPUs (Intel Xeon).", "r²SCAN and HSE06 levels of a strained layer in VASP, 2 runs (4 to 32 atoms): 235 to 4,485 s each on 16 vCPUs (AMD EPYC, Intel Xeon).", "r²SCAN levels of a strained layer, without and with spin–orbit coupling, in VASP, 2 runs (4 to 32 atoms): 37 to 895 s each on 16 vCPUs (AMD EPYC).", "r²SCAN relaxation of the superlattice in VASP (96 atoms): 2,063 s on 60 vCPUs (AMD EPYC)."]}